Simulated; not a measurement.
{"formula": "RbLaMo2O8", "space_group": "P4/nnc", "property": "lattice thermal conductivity", "of": {"temperature_K": 600}, "method": {"name": "the phonons' Boltzmann equation with three-phonon, four-phonon and isotope scattering, and wave-like tunnelling between branches, on forces from r²SCAN", "program": "Our DFT code, phono3py 4.13 and FourPhonon 1.3, with our own scripts for the force constants", "known_error": "In our test of r²SCAN near 300 K on 7 crystals with such strongly damped phonons, it was typically a factor of 1.4 from the measured value, and mostly too low."}, "notes": ["The crystal is taken as perfectly ordered, and any mixing of its elements on one kind of site, as in a solid solution, would usually lower the conductivity, and greatly if their masses differ widely.", "The conductivity is a mean over directions, for the perfect lattice as it is at 0 K, whether or not that survives to this temperature.", "The force constants were fitted to the forces in 58 randomly displaced supercells, with Born charges found by perturbation theory in our DFT code with r²SCAN.", "The strongest bonds set the cubic forces' share, which says little of a loosely held atom.", "The carriers' medians are weighted by the heat that each mode carries, and that of the free path needn't be the product of the other two. These medians follow whichever modes still carry the heat, so more scattering can raise them.", "Branches are counted from the lowest at each wavevector.", "The phonons' mesh has 245 wavevectors, and a listed mode's share of the heat is that of all its equivalent wavevectors together. The modes nearest Γ also stand for the longer waves that the mesh misses, so their shares, and those of the lowest frequencies, depend on the mesh. The four-phonon rates are sampled at random, so the lifetime and share of a mode that is scattered mostly that way can be far off.", "Tunnelling between branches is in the conductivity, and is left out of the shares of the heat and of the medians.", "Wavevectors q are in the reciprocal axes of the conventional cell.", "The remaining notes are on the crystal's structure and ground state.", "In a wide-gap oxide of Ti, V, Nb, Ta, Mo or W, the gap in r²SCAN is typically 0 to 15% below the measured edge of absorption, by our tests."], "caution": "Some of these results are doubtful; see the notes after them.", "values": {"conductivity_W_per_m_K": 1.1, "conductivity_by_axis_W_per_m_K": {"a": 1.1, "b": 1.1, "c": 1.3}, "isotopically_pure_conductivity_W_per_m_K": 1.1, "conductivity_in_100_nm_grains_W_per_m_K": 1.1, "conductivity_by_axis_within_one_100_nm_grain_W_per_m_K": {"a": 1.0, "b": 1.0, "c": 1.2}, "frequency_below_which_heat_is_carried_in_100_nm_grains_cm-1": {"50%": 54, "90%": 208}, "percent_of_heat_by_the_lowest_three_branches_in_100_nm_grains": 53, "lattice_thermal_diffusivity_mm2_per_s": 0.49, "isochoric_heat_capacity_MJ_per_m3_K": 2.31, "heat_carriers": {"median_free_path_nm": 5.1, "median_speed_km_per_s": 2.0, "median_lifetime_ps": 2.3, "percent_of_heat_capacity_that_carries_half_the_heat": 1.2}, "frequency_below_which_heat_is_carried_cm-1": {"50%": 50, "90%": 187}, "percent_of_heat_by_frequency_cm-1": {"0 to 50": 50, "50 to 100": 26, "100 to 150": 10, "150 to 200": 4, "200 to 250": 1, "250 to 300": 1, "300 to 350": 3, "over 350": 5}, "percent_of_heat_by_branch": {"1": 22, "2": 16, "3": 19, "4": 2, "5": 4, "6": 2, "7 to 72": 34}, "modes_that_carry_the_most_heat": [{"branch": 1, "at": "q = (1/7, 0, 0)", "equivalent_wavevectors": 4, "frequency_cm-1": 17, "speed_km_per_s": 2.2, "lifetime_ps": 26, "percent_of_heat": 5.7}, {"branch": 3, "at": "q = (0, 0, 1/5)", "equivalent_wavevectors": 2, "frequency_cm-1": 30, "speed_km_per_s": 4.3, "lifetime_ps": 14, "percent_of_heat": 5.5}, {"branch": 3, "at": "q = (1/7, 0, 1/5)", "equivalent_wavevectors": 8, "frequency_cm-1": 45, "speed_km_per_s": 4.1, "lifetime_ps": 2.9, "percent_of_heat": 3.8}, {"branch": 1, "at": "q = (1/7, 0, 1/5)", "equivalent_wavevectors": 8, "frequency_cm-1": 21, "speed_km_per_s": 2.0, "lifetime_ps": 9.8, "percent_of_heat": 2.9}, {"branch": 2, "at": "q = (1/7, 0, 1/5)", "equivalent_wavevectors": 8, "frequency_cm-1": 25, "speed_km_per_s": 2.4, "lifetime_ps": 6.1, "percent_of_heat": 2.7}, {"branch": 3, "at": "q = (1/7, 0, 0)", "equivalent_wavevectors": 4, "frequency_cm-1": 29, "speed_km_per_s": 3.7, "lifetime_ps": 3.8, "percent_of_heat": 2.4}, {"branch": 3, "at": "q = (1/7, 1/7, 1/5)", "equivalent_wavevectors": 8, "frequency_cm-1": 53, "speed_km_per_s": 3.8, "lifetime_ps": 2.4, "percent_of_heat": 2.3}, {"branch": 1, "at": "q = (1/7, 1/7, 1/5)", "equivalent_wavevectors": 8, "frequency_cm-1": 26, "speed_km_per_s": 2.1, "lifetime_ps": 6.9, "percent_of_heat": 2.0}], "heat_capacity_weighted_anharmonic_linewidth_percent_of_frequency": 6.1, "cubic_forces_at_classical_thermal_displacements_percent_of_harmonic": 21, "four_phonon_percent_of_heat_carrying_phonons_scattering": 16, "tunnelling_percent_of_conductivity": 38}, "structure": {"origin_choice": 2, "cell": {"a": 6.376, "c": 9.695}, "sites": [["Rb", "2a", 0.25, 0.25, 0.25], ["La", "2b", 0.25, 0.25, 0.75], ["Mo", "4d", 0.25, 0.75, 0], ["O", "16k", 0.0597, 0.6346, 0.1091]], "relaxed_in": "r²SCAN", "starting_structure": "a calculated one from the Materials Project"}, "ground_state": {"method": "r²SCAN", "program": "our DFT code", "energy_above_hull_meV_per_atom": 0, "magnetic_order": "none"}, "notes_on_the_results": {"notes": ["The conductivity would be 17% higher without four-phonon scattering, and unchanged in the relaxation-time approximation.", "Our own correction for the longest sound waves, which phono3py's mesh samples poorly, gives 8% of the conductivity.", "The grains' walls are taken to scatter every phonon. The conductivity in grains includes 0.42 W/(m K) of tunnelling, which was calculated again with the walls' scattering added to the modes' widths. The values by axis within one grain include tunnelling.", "Tunnelling isn't calculated again for the mean values without four-phonon scattering and with one isotope of each element, but is held at 0.42 W/(m K).", "By the fitted force constants, the lowest optical mode at Γ is 58 cm⁻¹, moving the atoms mostly along c, with 92% of its kinetic energy on Rb; and the lowest mode of the waves that double the cell, at M, is 38 cm⁻¹, with 54% of its kinetic energy on Rb, 25% on Mo and 15% on O. Under 40 cm⁻¹ the fit can be off by tens of cm⁻¹, and can hide a weak instability. A mode can be low because its atoms are heavy, so these shares needn't show which atom is held most loosely.", "At 600 K its phonons are strongly damped. Heat then also shifts their frequencies, which is left out, and can change the value by a third or more.", "A separate calculation of its harmonic spectrum, by frozen waves, found no imaginary mode at its own wavevectors.", "The remaining notes are on the crystal's structure and ground state.", "An estimate puts this formula's other structure higher. It rests on a stored DFT result in VASP's r²SCAN, shifted by a fit to the scale of our DFT code's r²SCAN. Only the shift depends on a structure that a learned potential relaxed."]}, "run_times": {"this_property": ["Drawing of randomly displaced supercells: 2 s on 4 vCPUs (AMD EPYC).", "Our DFT code, r²SCAN single point, 62 runs: from 9 s (96 atoms, 2 k-points) to 40 s (120 atoms, 6 k-points) on 16 vCPUs (AMD EPYC), summing to 18 min.", "Our DFT code, r²SCAN DFPT permittivity and Born charges with their ground state (24 atoms, 36 k-points, further k-points of its own for the field's response): 13 s on 16 vCPUs (AMD EPYC).", "phono3py and FourPhonon, phonon Boltzmann transport with three-phonon scattering and randomly sampled four-phonon processes, after a fit of force constants to given forces (24 atoms, 245 three-phonon q-points): 3.3 min on 16 vCPUs (AMD EPYC).", "Together these used 5.8 vCPU-hours."]}}